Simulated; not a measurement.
{"formula": "CrAsO4", "space_group": "Pnma", "property": "dielectric response", "method": {"name": "r²SCAN+U (U = 1 eV on Cr) finite displacements for the vibrations and the Born charges, by forces and Berry phases, and HSE06 perturbation theory for the electronic permittivity, at 0 K, in its magnetic order", "program": "dft", "known_error": "In our tests of this method on magnetic insulators in which HSE06 gave a value, most of them with a U, the electronic permittivity was typically 5% from the measured one (12 crystals, whose mean errors reached 10%), and the static one typically 7% (15, many measured at room temperature, whose mean errors reached 21%)."}, "notes": ["Perturbation theory here doesn't take r²SCAN with spin, so the electronic permittivity is HSE06's, on the same structure.", "The indices and the reflectance, at normal incidence, hold well below the gap and above the vibrations, and the polarisability is by Clausius and Mossotti's relation. A single permittivity is a mean over directions, and the single index and the reflectance follow from the mean electronic permittivity. The principal indices are listed lowest first, and the birefringence is their spread.", "Tensors have x along a and y in the plane of a and b, and a Born tensor is that of the atom at its site's listed position, with a row for each direction of the field. An element's sites are numbered in the structure's order.", "The listed frequencies are harmonic, at Γ and transverse, with each degenerate set given once. Stability away from Γ wasn't calculated.", "The remaining notes are on the crystal's structure and ground state.", "A real form can lie above another if it is made at high pressure or temperature. DFT can also misrank two forms, as r²SCAN puts rutile above anatase, and hcp Co above bcc.", "In our tests on oxides, the gap in r²SCAN with a U missed measured ones by 0.5 eV on average, and was about as often too wide as too narrow.", "r²SCAN+U can choose the wrong magnetic order, or give one to a crystal that really has none."], "caution": "The crystal's structure or ground state is in some doubt; see the notes after the results.", "structure": {"cell": {"a": 8.991, "b": 6.28, "c": 4.778}, "sites": [["Cr", "4a", 0, 0, 0], ["As", "4c", 0.1807, 0.25, 0.4775], ["O", "4c", 0.1144, 0.25, 0.8162], ["O", "4c", 0.3707, 0.25, 0.4125], ["O", "8d", 0.1253, 0.0246, 0.3267]], "relaxed_in": "r²SCAN+U (U = 1 eV on Cr)", "starting_structure": "a calculated one from the Materials Project"}, "values": {"static_permittivity": 8.8, "electronic_permittivity": 3.85, "ionic_permittivity": 4.94, "refractive_index": 1.96, "principal_refractive_indices": [1.951, 1.967, 1.971], "birefringence": 0.02, "reflectance_below_the_gap": 0.106, "electronic_polarisability_Å3_per_formula_unit": 7.85, "static_permittivity_tensor": [[10.1, 0, 0], [0, 7.66, 0], [0, 0, 8.62]], "electronic_permittivity_tensor": [[3.87, 0, 0], [0, 3.88, 0], [0, 0, 3.81]], "born_charges_e": [{"site": "Cr", "mean": 3.38, "tensor": [[3.13, -0.38, 0.53], [0.32, 3.71, 0.39], [0.38, -0.76, 3.3]]}, {"site": "As", "mean": 4.19, "tensor": [[4.54, 0, -0.38], [0, 3.64, 0], [0.34, 0, 4.4]]}, {"site": "O1", "mean": -1.97, "tensor": [[-1.49, 0, 0.89], [0, -1.94, 0], [0.93, 0, -2.48]]}, {"site": "O2", "mean": -1.98, "tensor": [[-2.88, 0, -0.05], [0, -2.13, 0], [-0.37, 0, -0.94]]}, {"site": "O3", "mean": -1.81, "tensor": [[-1.65, -0.34, -0.68], [-0.45, -1.64, -0.74], [-0.71, -0.56, -2.14]]}], "infrared_active_frequencies_cm-1": [57, 176, 211, 220, 234, 239, 262, 268, 269, 294, 333, 345, 349, 363, 386, 388, 441, 450, 457, 484, 501, 516, 553, 711, 737, 744, 750, 867, 884, 885], "permittivity_that_each_adds": [0.42, 0.15, 0.03, 0.16, 0.04, 0.1, 0.52, 0.02, 0.02, 0.06, 0.4, 0.43, 0.03, 0.0, 0.06, 0.01, 0.31, 0.18, 0.0, 0.13, 0.18, 0.32, 0.43, 0.36, 0.21, 0.06, 0.03, 0.14, 0.1, 0.04], "other_optical_frequencies_cm-1": [119, 148, 155, 161, 163, 200, 206, 230, 230, 241, 270, 270, 286, 292, 297, 353, 364, 396, 415, 417, 418, 424, 443, 457, 482, 491, 498, 548, 593, 604, 729, 731, 775, 831, 865, 885, 912, 913, 917], "highest_polar_longitudinal_frequency_cm-1": 952}, "ground_state": {"method": "r²SCAN+U", "program": "dft", "energy_above_hull_meV_per_atom": 19, "magnetic_order": "ferromagnetic", "kind_of_order_is_decided_in_this_method": false}, "notes_on_the_results": {"notes": ["Of the 4.94 that the ions add to the mean permittivity, 0.52 comes from the vibration at 262 cm⁻¹ (kinetic energy 63% O and 34% Cr), 0.43 from that at 553 cm⁻¹ (71% O, 16% Cr and 13% As) and 0.43 from that at 345 cm⁻¹ (62% O, 21% As and 17% Cr). The lowest vibration that adds 0.1 or more is at 57 cm⁻¹ (38% O, 34% As and 27% Cr), and adds 0.42. The polar vibrations' mean frequency, weighted by what each adds and taken over inverse squares, is 173 cm⁻¹.", "The lowest optical vibration's kinetic energy is 38% O, 34% As and 27% Cr, and the highest one's 81% O and 19% As.", "The structure's symmetry forbids piezoelectricity.", "For comparison, the crystal was relaxed again and calculated wholly in PBEsol, with a U of 2.8 eV on Cr. Its volume there is 0.7% smaller. That gives a mean electronic permittivity of 4.78 and a static one of 10.3, with the lowest vibration at 44 cm⁻¹. That relaxation, and any run in PBEsol with phonons or Berry phases, count in this record's times, but not in its values.", "The remaining notes are on the crystal's structure and ground state.", "The crystal lies 19 meV per atom above another structure of this formula, one from our own calculations in space group Pbcn.", "The magnetic order is undecided, since the lowest states are too close to rank with confidence.", "The gap depends on the order: in r²SCAN+U and on the same k-points, another state, with opposed spins and no net moment, has a gap that is 0.28 eV wider."]}, "run_times": {"this_property": ["r²SCAN+U finite-difference Γ-point phonons with their ground state (24 atoms, 48 k-points, spin-polarised): 6.5 min on 16 vCPUs (AMD EPYC).", "r²SCAN+U single point with Berry-phase polarisation, 22 runs (24 atoms, 120 k-points, spin-polarised): 75 s to 2.3 min each on 16 vCPUs, summing to 40 min.", "HSE06 single point (24 atoms, 16 k-points, spin-polarised): 33 s on 16 vCPUs (AMD EPYC).", "HSE06 DFPT permittivity and Born charges with their ground state (24 atoms, 16 k-points, spin-polarised): 10 min on 32 vCPUs (AMD EPYC).", "PBEsol+U single point (24 atoms, 36 k-points, spin-polarised): 13 s on 4 vCPUs (AMD EPYC).", "PBEsol+U single point (24 atoms, 140 k-points, spin-polarised): 12 s on 16 vCPUs (AMD EPYC).", "PBEsol+U relaxation (24 atoms, 36 k-points, spin-polarised, 6 steps): 9 s on 16 vCPUs (AMD EPYC).", "PBEsol+U single point with band energies, 3 runs (24 atoms, 140 k-points, spin-polarised): from 10 s (bands at 24 k-points) to 28 s (bands at 80 k-points) on 16 vCPUs (AMD EPYC), summing to 48 s.", "PBEsol+U DFPT Γ-point phonons, permittivity and Born charges with their ground state (24 atoms, 48 k-points, 192-point k-mesh for the field's response in a reduced basis, spin-polarised): 9.6 min on 16 vCPUs (AMD EPYC).", "Together these used 21 vCPU-hours."]}}